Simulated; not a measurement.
{"formula": "C18H28CuF2N4O6", "space_group": "P-1", "property": "band gap", "method": {"name": "HSE06, without phonons or spin–orbit coupling", "program": "dft", "known_error": "In our tests on nine magnetic oxides of copper, HSE06's gap was always wider than the measured one, by 1.4 eV on average."}, "notes": ["The least direct gap is taken within one spin.", "Excitations within a partly filled d shell can absorb light far below this gap.", "Coordinates of k are in the reciprocal axes of the conventional cell.", "The remaining notes are on the crystal's structure and ground state.", "r²SCAN+rVV10 can choose the wrong magnetic order, or give one to a crystal that really has none."], "caution": "The crystal's structure or ground state is in some doubt; see the notes after the results.", "values": {"band_gap_eV": 3.98, "gap_type": "between opposite spins", "valence_top_at": "zone-boundary point k = (−0.5, 0.5, 0.5)", "conduction_bottom_at": "zone-boundary point k = (0, 0.5, −0.5)", "least_direct_gap_eV": 4.0, "least_direct_gap_at": "zone-boundary point k = (0, 0.5, −0.5)", "sizes_of_the_largest_moments_within_atomic_spheres_μB": {"Cu": 0.71}}, "structure": {"cell": {"a": 6.005, "b": 6.908, "c": 14.322, "alpha": 94.7, "beta": 96.32, "gamma": 115.36}, "sites": [["N", "2i", 0.1027, 0.1067, 0.8774], ["N", "2i", 0.323, 0.2103, 0.081], ["H", "2i", -0.0153, 0.5841, 0.3559], ["H", "2i", 0.066, -0.0066, 0.2687], ["H", "2i", 0.0089, 0.1871, 0.21], ["H", "2i", 0.0861, 0.2472, 0.8721], ["H", "2i", 0.1075, 0.1735, 0.5503], ["H", "2i", 0.1253, 0.6312, 0.9253], ["H", "2i", 0.1784, 0.6811, 0.5291], ["H", "2i", 0.2348, 0.6899, 0.0351], ["H", "2i", 0.2842, 0.1445, 0.8717], ["H", "2i", 0.3016, 0.2697, 0.7221], ["H", "2i", 0.3956, 0.0222, 0.1752], ["H", "2i", 0.3362, 0.3635, 0.0861], ["H", "2i", 0.4736, 0.2117, 0.0531], ["H", "2i", 0.4622, 0.2841, 0.2298], ["Cu", "1a", 0, 0, 0], ["C", "2i", 0.0693, 0.0592, 0.2017], ["C", "2i", 0.1833, 0.639, 0.3776], ["C", "2i", 0.2154, 0.6079, 0.2043], ["C", "2i", 0.2882, 0.6907, 0.4729], ["C", "2i", 0.3054, 0.2254, 0.572], ["C", "2i", 0.3309, 0.148, 0.177], ["C", "2i", 0.3309, 0.6567, 0.307], ["C", "2i", 0.4137, 0.2771, 0.667], ["C", "2i", 0.4574, 0.2421, 0.5042], ["O", "2i", 0.0182, 0.4625, 0.8151], ["O", "2i", 0.2058, 0.7516, 0.9781], ["O", "2i", 0.3594, 0.6416, 0.1429], ["F", "2i", 0.3536, 0.1925, 0.4119]], "relaxed_in": "r²SCAN+rVV10", "starting_structure": "a measured one from the Crystallography Open Database"}, "ground_state": {"method": "r²SCAN+rVV10", "program": "dft", "energy_above_hull_meV_per_atom": 168, "band_gap_eV": 1.87, "magnetic_order": "ferromagnetic", "kind_of_order_is_decided_in_this_method": false}, "notes_on_the_results": {"notes": ["The valence top is in the majority spin, and the conduction bottom in the other.", "The remaining notes are on the crystal's structure and ground state.", "Its volume ends 6% smaller than in the measured structure from which it began. The calculation leaves out thermal and zero-point expansion.", "The magnetic order is undecided, since the lowest states are too close to rank with confidence."]}, "run_times": {"this_property": ["HSE06 single point with band energies (59 atoms, 18 k-points, bands at 7 k-points, spin-polarised): 53 s on 32 vCPUs (Intel Xeon)."]}}